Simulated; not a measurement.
{"formula": "HoIrSi3", "space_group": "I4mm", "property": "orbital make-up of the electronic states", "method": {"name": "r²SCAN, with Löwdin's projections of the states", "program": "our DFT code", "known_error": "In our tests on 61 crystals, our DFT code and VASP agreed within 0.05 eV on a centre and 1 point on a share nine times in ten, but another choice of orbitals often changes a share by 10 to 60% of itself, and typically moves a centre by 0.1 eV, or by 0.3 for an early metal's d and 0.7 for a metal's p."}, "notes": ["Our DFT code projects the states on free atoms' orbitals, made orthogonal by Löwdin's method, and our own script averages over energy, so counts and shares are approximate.", "A shell's centre is the mean energy of the middle 80% of its filled states, over all its element's atoms, and its marks are the means around their 10% and 90% points. Its count includes its share of the bonds, so a formally empty shell has one too.", "Energies are from the Fermi level, and states are counted down to −12 eV, or −17 for Ho 5d and Si 3p. A shell may have gaps between its marks, so its centre is a mean and needn't be a level. Weight in a distant band can pull a mark far out, and the centre too.", "Densities of states are of both spins, and are converged to about 5%, except beside narrow peaks and in dips. Those at the Fermi level are averaged over about 0.1 eV, so beside a steep edge they take in its tail.", "The rest of the states lies in shells that aren't named, such as most elements' outer s, or in no orbital, as between the atoms. Most metals' empty p shells aren't projected on, so their neighbours' counts and shares take in part of that weight.", "The d shell of Ho is wide enough to take in part of the neighbours' states, so its weight in the filled states and at the Fermi level can be too high.", "These states are calculated without spin–orbit coupling, which would split Ir 5d.", "The remaining notes are on the crystal's structure and ground state.", "Ho is calculated as trivalent, with its 4f electrons held in the core, so their moment and levels are left out. Its PAW file is pslibrary's, regenerated with an added f projector that was set by agreement with VASP.", "The ground state's values with spin–orbit coupling are our DFT code's without it, plus the changes that VASP finds in r²SCAN, since our DFT code can't add it with our PAW files that hold 4f electrons in the core."], "structure": {"cell": {"a": 4.156, "c": 9.771}, "sites": [["Ho", "2a", 0, 0, 0], ["Ir", "2a", 0, 0, 0.3451], ["Si", "2a", 0, 0, 0.5821], ["Si", "4b", 0, 0.5, 0.232]], "relaxed_in": "r²SCAN", "starting_structure": "a calculated one from the Materials Project"}, "values": {"filled_shells": {"Ho 5d": {"electrons_per_atom": 2.2, "centre_eV": -3.61, "lower_mark_eV": -9.1, "upper_mark_eV": -0.9}, "Ir 5d": {"electrons_per_atom": 8.1, "centre_eV": -4.2, "lower_mark_eV": -6.5, "upper_mark_eV": -2.0}, "Si 3p": {"electrons_per_atom": 2.7, "centre_eV": -4.62, "lower_mark_eV": -9.3, "upper_mark_eV": -1.3}}, "states_at_the_fermi_level_per_eV_per_atom": 0.24, "mean_states_per_eV_per_atom_in_ranges_from_the_fermi_level": {"−1.5 to 0 eV": 0.3, "−0.3 to 0 eV": 0.23, "0 to 0.3 eV": 0.27, "0 to 1.5 eV": 0.29}, "shares_at_the_fermi_level_percent": {"Si 3p": 45, "Ir 5d": 18, "Ho 5d": 18, "the rest": 19}, "states_at_the_fermi_level_per_eV_per_atom_of_its_element": {"Ho 5d": 0.22, "Ir 5d": 0.22, "Si 3p": 0.18}}, "ground_state": {"method": "r²SCAN", "program": "our DFT code", "energy_above_hull_meV_per_atom": 15, "magnetic_order_without_4f_moments": "none"}, "notes_on_the_results": {"notes": ["Within 1.5 eV of the Fermi level the density of states, per eV and atom and averaged over about 0.1 eV, is highest (0.43) at −1.25 eV. Within 1.5 eV of the Fermi level it is lowest (0.23) at −0.10 eV."]}, "run_times": {"this_property": ["Our DFT code, r²SCAN single point with density of states (5 atoms, 9×9×9 k-mesh, 17×17×17 k-mesh for the density of states): 47 s on 4 vCPUs (AMD EPYC)."]}}